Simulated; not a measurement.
{"formula": "ZnCoO3", "space_group": "P-1", "property": "altermagnetism and spin splitting", "method": {"name": "r²SCAN+U (U = 2.3 eV on Co)", "program": "dft", "known_error": "Its classing of a given order agreed with a second analysis for all 137 antiferromagnets in our tests, so it is as sure as the calculated order and structure."}, "notes": ["The remaining notes are on the crystal's structure and ground state.", "In our tests on oxides, the gap in r²SCAN with a U missed measured ones by 0.5 eV on average, and was about as often too wide as too narrow.", "r²SCAN+U can choose the wrong magnetic order, or give one to a crystal that really has none.", "With a U, an order of the d orbitals can distort a crystal far more than it really does."], "structure": {"cell": {"a": 4.873, "b": 4.875, "c": 5.323, "alpha": 91.77, "beta": 116, "gamma": 118.99}, "sites": [["Zn", "2i", 0.2425, 0.3686, 0.1], ["Co", "2i", 0.185, 0.8363, 0.5186], ["O", "2i", 0.0152, 0.5598, 0.7341], ["O", "2i", 0.2704, 0.2148, 0.7295], ["O", "2i", 0.3455, 0.054, 0.2748]], "relaxed_in": "r²SCAN+U (U = 2.3 eV on Co)", "starting_structure": "a calculated one from the Materials Project"}, "values": {"is_altermagnet": false, "largest_spin_moment_within_a_sphere_μB": 0.92}, "ground_state": {"method": "r²SCAN+U", "program": "dft", "energy_above_hull_meV_per_atom": 142, "magnetic_order": "antiferromagnetic"}, "notes_on_the_results": {"notes": ["In the calculated order, spins are opposed in all of the Co–Co pairs at 2.80 Å and in all at 2.82 Å. The real crystal's pattern can be another.", "It isn't an altermagnet, since an inversion takes one spin's atoms to the other's, which makes the two spins' bands the same at every k-point. None of the orders that were searched is one.", "The remaining notes are on the crystal's structure and ground state.", "The crystal's relaxation began in space group R-3 with 10 atoms in the primitive cell, and didn't keep that symmetry."]}}